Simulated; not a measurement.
{"title": "The residual resistivity of Rh (fcc) with B between the sites, 12.0 for each 100 of all its sites", "composition, at.%": {"Rh": 89.3, "B": 10.7}, "the perfect crystal": "Rh (fcc), Fm-3m (225)", "series": ["The residual resistivity of Rh (fcc) with B between the sites", "The residual resistivity of Rh (fcc) with defects, about 12 for each 100 of all the crystal's sites", "The residual resistivity of conductors with B between the sites, about 12 for each 100 of all the crystal's sites"], "method": "The Kubo–Greenwood formula, summed by our own script on the levels and velocities of plane-wave PAW DFT in VASP 6.6.1, in r²SCAN, PBEsol and LDA, all on structures that PBEsol relaxed at 520 eV on 2×2×2 k-points. Each method has one self-consistent run on each cell, on 8 other inequivalent k-points, at 400 eV, with a Gaussian smearing of 0.1 eV and the PBE PAW datasets B and Rh. The runs have no spin, and no moments were tried. A periodic cell conducts perfectly by itself, so each one's conductivity, as a mean over directions, was summed with an added scattering rate η of 0.1 to 0.5 eV (a Lorentzian's half width), and fitted to 1/(ρ + aη) + cη. The result is the cells' mean ρ, and the extrapolation is our own. The atoms are at rest, so it leaves out phonons, as well as grain boundaries, surfaces, spin–orbit coupling and localisation beyond the cell.", "structures found by": "Three supercells of different shapes each had 208 Rh sites. In each, 25 B atoms were put at random, but at least 2.45 Å apart, on images of one place. That place is the lowest that the learned potential PET-MAD found for a lone one, by relaxing it from 3 holes and points between neighbours. Each cell was shaken and relaxed on PET-MAD, and PBEsol then relaxed its atoms and its cell. The disorder is frozen in, and wasn't annealed. We didn't calculate whether the crystal would hold so much, or would hold it in this form, so a real film may instead have other defects, clusters or a second phase.", "our tests": "We compared about 680 of our results with about 3 defects for each 100 sites, in PBEsol, with the dilute limit by another method and program, which they needn't match exactly. In hosts with ample carriers, about 530 defects with no spin gave a median of 0.99 times that limit, with four fifths between 0.78 and 1.22 times, and all between 0.3 and 2.5. Another 70 weak scatterers, whose limit is under 5 µΩ·cm, gave 0.8 to 2.3 times, and 34 that were run with spin 0.2 to 1.9. In semimetals and other hosts with few carriers, 46 gave 0.1 to 3.3 times. That leaves out the cases that we call unresolved and ten whose guests lay in another place, and no larger amount was compared. The functionals share these errors, so their spread is no bound on them.", "lab check": "This method narrowly passed its lab check on crystals. r²SCAN (or PBEsol, for three with moments) was off by a factor of 1.32 on average, where our limit for passing is 1.35, against the measured residual resistivities of 21 crystals with 2 to 26% of vacancies or solutes. It gave 0.6 to 1.3 times the measured value, but 3.5 times for one nitride whose perfect crystal is unstable. It put in the right order all ten pairs that differ only in amount, and whose measured values differ by over 20%. None had interstitials or exchanged atoms, and none was of NiAl, TiN, Ru, Mo, Rh or Ir.", "results": {"r²SCAN": {"the residual resistivity, in µΩ·cm": 16.0, "the same from each cell alone, µΩ·cm": [15.5, 16.5, 15.9], "the same from η of 0.2 to 0.6 eV, µΩ·cm": 16.5, "the same for the perfect crystal, which should give zero, µΩ·cm": 0.3, "states at the Fermi level, per eV and atom": 1.3, "the perfect crystal's states there": 1.1}, "PBEsol": {"the residual resistivity, in µΩ·cm": 16.2, "the same from each cell alone, µΩ·cm": [15.7, 16.7, 16.0], "the same from η of 0.2 to 0.6 eV, µΩ·cm": 16.7, "the same for the perfect crystal, which should give zero, µΩ·cm": 0.3, "states at the Fermi level, per eV and atom": 1.4, "the perfect crystal's states there": 1.2}, "LDA": {"the residual resistivity, in µΩ·cm": 16.2, "the same from each cell alone, µΩ·cm": [15.7, 16.7, 16.0], "the same from η of 0.2 to 0.6 eV, µΩ·cm": 16.7, "the same for the perfect crystal, which should give zero, µΩ·cm": 0.3, "states at the Fermi level, per eV and atom": 1.4, "the perfect crystal's states there": 1.2}}, "the methods' range, as % of their mean": 1, "the resistivity over the number of defects for each 100 of all the sites, µΩ·cm": {"r²SCAN": 1.3, "PBEsol": 1.3, "LDA": 1.3}, "the relaxed cells, in PBEsol": {"density, g/cm³": 11.9, "the perfect crystal's density, g/cm³": 12.7, "swelling over the perfect crystal with as many sites, % by volume (unsure by 0.5 points or more)": 7.7, "a guest's mean number of host atoms within 1.25 times its distance from the second nearest": {"Rh": 6.0}, "the largest principal strain of any cell against the perfect crystal, at equal volumes, % (unsure by up to 2 points)": 0.2, "rms move of the atoms from their sites, Å": 0.12, "shortest and typical distance from an atom of the first element to the nearest of the second, Å": {"B–B": [2.61, 2.89], "B–Rh": [1.94, 2.0], "Rh–Rh": [2.52, 2.61]}}, "the first cell": {"vectors, Å": [[3.873, -9.667, 9.668], [3.849, -7.737, -11.596], [13.562, 5.82, 0.018]], "atoms, Å": [["B", 13.53, -7.72, 0.01], ["B", 15.48, 0.06, -5.52], ["B", 13.55, 4.03, 0.03], ["B", 15.24, -5.77, 3.82], ["B", 13.51, -11.61, -3.91], ["B", 7.69, -5.85, -3.87], ["B", 7.72, -5.79, 0.21], ["B", 9.87, -11.56, 3.9], ["B", 3.87, -5.79, -7.71], ["B", 17.15, -9.59, 1.89], ["B", 15.43, -3.6, 5.91], ["B", 5.8, -11.36, 3.91], ["B", 9.66, 1.96, -1.85], ["B", 13.59, -0.14, 0.09], ["B", 13.48, -1.95, -5.76], ["B", 11.66, -2.15, -3.84], ["B", 11.59, -7.79, -5.8], ["B", 5.96, -9.69, -5.96], ["B", 17.46, -3.76, 3.87], ["B", 15.4, -4.04, -5.76], ["B", 5.84, -9.67, -1.8], ["B", 15.65, -7.72, 5.74], ["B", 9.56, -0.07, -3.89], ["B", 7.93, -5.84, -7.96], ["B", 19.37, -9.65, -0.14], ["Rh", 17.4, -3.89, -9.55], ["Rh", 17.41, -5.82, -7.74], ["Rh", 17.39, -7.71, -5.8], ["Rh", 15.55, -11.57, -3.85], ["Rh", 17.38, -9.62, -3.87], ["Rh", 19.37, -7.64, -3.85], ["Rh", 15.46, -13.56, -1.91], ["Rh", 17.36, -11.62, -1.92], ["Rh", 19.35, -9.57, -2.12], ["Rh", 11.58, -5.82, -9.7], ["Rh", 13.49, -3.89, -9.67], ["Rh", 15.46, -2.04, -9.7], ["Rh", 9.67, -9.7, -7.77], ["Rh", 11.6, -7.78, -7.86], ["Rh", 13.5, -5.83, -7.78], ["Rh", 15.45, -3.91, -7.83], ["Rh", 9.68, -11.63, -5.81], ["Rh", 11.59, -9.81, -5.81], ["Rh", 13.63, -7.76, -5.81], ["Rh", 15.48, -6.0, -5.8], ["Rh", 17.45, -3.9, -5.77], ["Rh", 9.69, -13.51, -3.88], ["Rh", 11.47, -11.61, -3.86], ["Rh", 13.54, -9.57, -3.87], ["Rh", 15.5, -7.75, -3.84], ["Rh", 17.4, -5.84, -3.85], ["Rh", 9.7, -15.42, -1.99], ["Rh", 11.59, -13.51, -1.96], ["Rh", 13.51, -11.63, -1.86], ["Rh", 15.47, -9.67, -1.97], ["Rh", 17.4, -7.69, -1.97], ["Rh", 15.43, -11.64, -0.06], ["Rh", 17.31, -9.66, -0.15], ["Rh", 19.38, -7.59, -0.03], ["Rh", 5.83, -7.74, -9.73], ["Rh", 7.73, -5.8, -9.92], ["Rh", 9.66, -3.89, -9.73], ["Rh", 5.82, -9.69, -7.94], ["Rh", 7.75, -7.87, -7.77], ["Rh", 9.87, -5.82, -7.78], ["Rh", 11.56, -3.88, -7.81], ["Rh", 13.46, -2.01, -7.84], ["Rh", 15.41, 0.04, -7.71], ["Rh", 5.8, -11.72, -5.82], ["Rh", 7.93, -9.72, -5.8], ["Rh", 9.58, -7.77, -5.8], ["Rh", 11.58, -5.76, -5.81], ["Rh", 13.4, -3.99, -5.8], ["Rh", 15.57, -1.97, -5.77], ["Rh", 7.79, -11.62, -3.88], ["Rh", 9.69, -9.68, -3.84], ["Rh", 11.59, -7.75, -3.73], ["Rh", 13.58, -5.84, -3.81], ["Rh", 15.51, -3.9, -3.71], ["Rh", 7.78, -13.48, -1.97], ["Rh", 9.67, -11.61, -1.94], ["Rh", 11.56, -9.69, -1.94], ["Rh", 13.55, -7.74, -2.03], ["Rh", 15.5, -5.81, -1.93], ["Rh", 17.34, -3.87, -1.88], ["Rh", 7.87, -15.42, -0.1], ["Rh", 9.69, -13.48, -0.07], ["Rh", 11.57, -11.61, -0.05], ["Rh", 13.47, -9.78, -0.07], ["Rh", 15.58, -7.7, -0.05], ["Rh", 17.43, -5.77, -0.01], ["Rh", 13.49, -11.66, 1.81], ["Rh", 15.19, -9.68, 1.84], ["Rh", 17.4, -7.57, 1.87], ["Rh", 3.89, -7.84, -7.78], ["Rh", 5.88, -5.81, -7.77], ["Rh", 7.74, -3.79, -7.8], ["Rh", 5.8, -7.67, -5.75], ["Rh", 7.75, -5.8, -5.88], ["Rh", 9.68, -3.94, -5.84], ["Rh", 11.43, -1.96, -5.91], ["Rh", 13.47, 0.1, -5.73], ["Rh", 5.79, -9.71, -3.87], ["Rh", 7.76, -7.87, -3.84], ["Rh", 9.73, -5.83, -3.82], ["Rh", 11.62, -4.12, -3.81], ["Rh", 13.68, -1.96, -3.69], ["Rh", 15.57, 0.01, -3.54], ["Rh", 5.82, -11.71, -1.96], ["Rh", 7.88, -9.69, -1.92], ["Rh", 9.69, -7.77, -1.91], ["Rh", 11.59, -5.82, -1.87], ["Rh", 13.57, -3.93, -1.91], ["Rh", 15.56, -1.96, -1.82], ["Rh", 7.77, -11.58, -0.01], ["Rh", 9.69, -9.68, 0.01], ["Rh", 11.47, -7.75, 0.01], ["Rh", 13.51, -5.67, 0.02], ["Rh", 15.5, -3.85, 0.03], ["Rh", 7.79, -13.41, 1.89], ["Rh", 9.69, -11.59, 1.82], ["Rh", 11.56, -9.68, 1.92], ["Rh", 13.41, -7.68, 2.03], ["Rh", 15.45, -5.77, 1.79], ["Rh", 17.41, -3.81, 1.83], ["Rh", 13.44, -9.66, 3.72], ["Rh", 15.4, -7.8, 3.72], ["Rh", 17.36, -5.85, 3.89], ["Rh", 3.94, -5.78, -5.66], ["Rh", 5.81, -3.93, -5.76], ["Rh", 7.95, -1.99, -5.83], ["Rh", 3.88, -7.74, -3.77], ["Rh", 5.67, -5.79, -3.78], ["Rh", 7.71, -3.81, -3.81], ["Rh", 9.6, -2.11, -3.81], ["Rh", 11.63, -0.07, -3.79], ["Rh", 13.79, 1.97, -3.75], ["Rh", 5.78, -7.64, -1.87], ["Rh", 7.74, -5.8, -1.85], ["Rh", 9.67, -3.88, -1.84], ["Rh", 11.61, -2.0, -1.77], ["Rh", 13.6, -0.01, -1.92], ["Rh", 5.83, -9.62, 0.19], ["Rh", 7.78, -7.83, 0.03], ["Rh", 9.77, -5.79, 0.04], ["Rh", 11.56, -3.88, 0.05], ["Rh", 13.55, -2.14, 0.03], ["Rh", 15.64, 0.04, 0.06], ["Rh", 5.84, -11.57, 1.85], ["Rh", 7.79, -9.6, 1.94], ["Rh", 9.68, -7.72, 1.96], ["Rh", 11.54, -5.75, 1.94], ["Rh", 13.49, -3.84, 1.96], ["Rh", 15.47, -1.88, 1.94], ["Rh", 7.81, -11.56, 3.9], ["Rh", 9.66, -9.52, 3.87], ["Rh", 11.53, -7.72, 3.87], ["Rh", 13.26, -5.75, 3.86], ["Rh", 15.39, -3.71, 3.82], ["Rh", 13.48, -7.66, 5.74], ["Rh", 15.46, -5.7, 5.9], ["Rh", 17.53, -3.74, 5.93], ["Rh", 5.87, -13.43, 3.88], ["Rh", 3.9, -3.84, -3.76], ["Rh", 5.79, -1.93, -3.7], ["Rh", 7.56, -0.01, -3.85], ["Rh", 3.91, -5.78, -1.85], ["Rh", 5.77, -3.83, -1.87], ["Rh", 7.7, -1.96, -1.87], ["Rh", 9.62, -0.12, -1.8], ["Rh", 11.71, 1.94, -1.85], ["Rh", 13.63, 3.94, -1.98], ["Rh", 3.87, -7.71, 0.06], ["Rh", 5.68, -5.76, 0.06], ["Rh", 7.72, -3.75, 0.05], ["Rh", 9.67, -1.97, 0.06], ["Rh", 11.52, -0.03, 0.07], ["Rh", 13.59, 1.95, 0.05], ["Rh", 5.83, -7.65, 1.94], ["Rh", 7.76, -5.76, 2.17], ["Rh", 9.67, -3.84, 1.99], ["Rh", 11.59, -1.94, 1.97], ["Rh", 13.55, 0.02, 2.1], ["Rh", 5.94, -9.4, 3.89], ["Rh", 7.81, -7.66, 3.92], ["Rh", 9.71, -5.78, 3.89], ["Rh", 11.59, -3.79, 3.86], ["Rh", 13.51, -1.88, 3.87], ["Rh", 15.5, 0.06, 3.84], ["Rh", 5.89, -11.54, 5.96], ["Rh", 7.78, -9.58, 5.87], ["Rh", 9.67, -7.69, 5.82], ["Rh", 11.56, -5.78, 5.83], ["Rh", 13.38, -3.81, 5.79], ["Rh", 15.51, -1.63, 5.82], ["Rh", 11.49, -7.75, 7.76], ["Rh", 13.51, -5.66, 7.76], ["Rh", 15.48, -3.81, 7.9], ["Rh", 2.02, -3.83, -1.86], ["Rh", 3.89, -1.89, -1.89], ["Rh", 5.8, 0.0, -1.88], ["Rh", 3.89, -3.83, 0.05], ["Rh", 5.79, -1.93, 0.03], ["Rh", 7.71, -0.04, 0.04], ["Rh", 9.66, 1.9, 0.17], ["Rh", 11.49, 3.86, 0.03], ["Rh", 3.89, -5.76, 1.96], ["Rh", 5.81, -3.84, 1.97], ["Rh", 7.74, -1.95, 1.95], ["Rh", 9.68, -0.04, 1.96], ["Rh", 11.59, 1.9, 1.98], ["Rh", 3.89, -7.53, 3.87], ["Rh", 5.82, -5.76, 3.9], ["Rh", 7.74, -3.83, 3.87], ["Rh", 9.68, -1.92, 3.85], ["Rh", 11.58, -0.01, 3.84], ["Rh", 5.86, -7.64, 5.86], ["Rh", 7.76, -5.78, 5.8], ["Rh", 9.69, -3.85, 5.66], ["Rh", 11.62, -1.89, 5.78], ["Rh", 5.89, -9.59, 7.74], ["Rh", 7.76, -7.7, 7.75], ["Rh", 9.67, -5.91, 7.75], ["Rh", 2.07, -1.91, 0.01], ["Rh", 3.9, 0.0, -0.02], ["Rh", 5.84, 1.92, 0.0], ["Rh", 1.98, -3.89, 1.95], ["Rh", 3.92, -1.93, 1.91], ["Rh", 5.81, -0.02, 1.91], ["Rh", 3.9, -3.87, 3.85], ["Rh", 3.94, -5.74, 5.81], ["Rh", 3.93, -7.62, 7.71], ["Rh", 7.78, -17.19, -1.99]]}, "run_times": ["relaxations with the learned potential PET-MAD, and not DFT, 5 runs (59 to 233 atoms): 29 to 71 s each on 4 vCPUs (AMD EPYC).", "PBEsol relaxation, in VASP, 4 runs (208 to 233 atoms): 2,397 to 8,403 s each on 32 vCPUs (AMD EPYC).", "r²SCAN single point with optical matrix elements, in VASP, 6 runs (208 to 233 atoms): 2,450 to 8,153 s each on 32 vCPUs (AMD EPYC, Intel Xeon).", "PBEsol single point with optical matrix elements, in VASP, 6 runs (208 to 233 atoms): 1,592 to 5,655 s each on 32 vCPUs (AMD EPYC, Intel Xeon).", "LDA single point with optical matrix elements, in VASP, 6 runs (208 to 233 atoms): 1,404 to 6,123 s each on 32 vCPUs (AMD EPYC, Intel Xeon)."]}